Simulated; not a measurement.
{"formula": "MoS2", "space_group": "R3m", "property": "a dopant's or impurity's charge states, levels and formation energy", "of": {"defect": "W on Mo's site"}, "series": ["Guests on Mo's site in MoS2 (R3m)", "W on Mo's site in different crystals"], "results": {"r²SCAN+rVV10": {"method": {"name": "r²SCAN+rVV10 supercell at one k-point, searched from several starting structures in PBEsol, corrected for its size, and set against HSE06's band edges, with the energies of the states that are stable or nearly so from a larger supercell of 96 atoms at four k-points", "program": "VASP 6.6.1 for the supercells and the alignment of the band edges, and our DFT code for the host's permittivities, gap in HSE06 and competing phases, with our own scripts for the search, the relaxations and the size correction", "known_error": "As it's run here, against 33 measured levels of 4d and 5d metals on a site (21 in Si or Ge), this method was 0.18 eV off on average, or 14% of the gap (35% at worst), and mostly too high, where guessing mid-gap is 26% off. Any that it didn't find in the gap (5) count as at its edge. That passed our mark. The tests of the method as it's run here weren't blind: the calculation, and our rules for which values count, were refined after results on those cases had been seen, though nothing was fitted to them. Formation energies were checked only for 8 interstitial 3d metals in Si, and were 0.43 eV (16%) from measured ones on average, and mostly too low.", "formation_energies": "They are VASP's, all lowered by 0.04 eV, which is our DFT code's difference from it on single points at a charge of 0, each with its own elements. That is because VASP's PAW files here are lighter."}, "values": {"host_band_gap_in_HSE06_eV": 1.43, "stable_charges": [0], "further_charges_may_be_stable": true, "transition_levels": [], "formation_energy_with_fermi_level_at_valence_band_top_eV": {"0": 0.0}, "formation_energy_with_fermi_level_in_mid_gap_eV": 0.0, "growth_for_these_energies": {"favours_the_defect": "most", "chemical_potentials_from_elements_at_0_K_eV": {"W": 0.0, "Mo": -0.21}, "in_equilibrium_with": ["solid WMo₂S₆ (structure from our own calculations)"]}}, "bader_charges": {"method": "Bader's partition of r²SCAN+rVV10's density in our DFT code, on VASP's structures and spins, in units of e. They are usually much smaller than formal charges.", "by_the_cell's_charge": {"0": {"guest": 1.49, "atom_that_it_replaces": 1.33, "nearest_neighbours": [{"element": "S", "count": 6, "mean_charge": -0.69, "in_the_perfect_crystal": -0.66}]}}}, "second_code": {"method": "Our DFT code repeated the stable states in r²SCAN+rVV10 as single points on VASP's structures and spins, with its own PAW files and its own energies of the elements. It then searched each for a lower electronic state, with the spin free and the atoms held. The structures, the band edges, any change in a larger supercell and any hydrogen-like estimate are taken from the first calculation, so those aren't checked.", "formation_energy_from_the_elements_in_mid_gap": {"VASP_eV": 0.25, "dft_eV": 0.21, "difference_as_percent": -16.5}, "search_by_charge": {"0": "It found no state more than 0.05 eV lower."}}}, "HSE06": {"method": {"name": "HSE06 supercell at one k-point, with the atoms relaxed from where r²SCAN+rVV10 left them after a search in PBEsol, and corrected for its size, with r²SCAN+rVV10's changes of energy in a larger supercell of 96 atoms at four k-points", "program": "Our DFT code, after the semilocal runs in VASP 6.6.1, with our own scripts for the search, the relaxations and the size correction", "known_error": "As it's run here, against 33 measured levels of 4d and 5d metals on a site (21 in Si or Ge), this method was 0.12 eV off on average, or 10% of the gap (32% at worst), and mostly too high, where guessing mid-gap is 26% off. Any that it didn't find in the gap (6) count as at its edge. That passed our mark. The tests of the method as it's run here weren't blind: the calculation, and our rules for which values count, were refined after results on those cases had been seen, though nothing was fitted to them."}, "values": {"host_band_gap_eV": 1.3, "stable_charges": [0], "further_charges_may_be_stable": true, "transition_levels": []}}, "DD-RSH-CAM": {"method": {"name": "DD-RSH-CAM supercell at one k-point, with the atoms relaxed from where r²SCAN+rVV10 left them after a search in PBEsol, and corrected for its size, with r²SCAN+rVV10's changes of energy in a larger supercell of 96 atoms at four k-points", "program": "Our DFT code, after the semilocal runs in VASP 6.6.1, with our own scripts for the search, the relaxations and the size correction", "known_error": "As it's run here, against 31 measured levels of 4d and 5d metals on a site (21 in Si or Ge), this method was 0.17 eV off on average, or 13% of the gap (32% at worst), and mostly too high, where guessing mid-gap is 25% off. Any that it didn't find in the gap (6) count as at its edge. That passed our mark. It gave no value for 2 more. The tests of the method as it's run here weren't blind: the calculation, and our rules for which values count, were refined after results on those cases had been seen, though nothing was fitted to them."}, "values": {"host_band_gap_eV": 1.32, "stable_charges": [0], "further_charges_may_be_stable": true, "transition_levels": []}}}, "agreement": "The functionals r²SCAN+rVV10, HSE06 and DD-RSH-CAM agree that this defect stays neutral, with no donor or acceptor level. Further charges may be stable in each. These results aren't independent: the hybrids start from r²SCAN+rVV10's structures and spins, or from each other's, and try no other charge, and r²SCAN+rVV10 takes HSE06's band edges.", "formation_energy_from_the_elements_in_mid_gap": {"about": "The guest comes from its element at 0 K, and any atom that it replaces returns to its own, so no compound limits their chemical potentials. The Fermi level is in the middle of HSE06's gap, and each method has its own lowest charge there. The elements have r²SCAN's structures and magnetic orders in each method, but for weak moments and moves worth under 0.05 eV, and any change that r²SCAN found in a larger supercell is added in each. Unless it's noted otherwise, the r²SCAN and rev-vdW-DF2 values are VASP's, shifted by our DFT code's difference from it on single points in r²SCAN. The HSE06 value comes from the same code and supercells as its levels, with no dispersion forces. The rev-vdW-DF2 value comes from single points in VASP on r²SCAN's structures and spins, at each charge within 0.5 eV of the lowest in r²SCAN. HSE06's and rev-vdW-DF2's formation energies haven't been checked against measurements. HSE06's value rests on elemental Mo and W, and a hybrid is poorly suited to a metal with partly filled d bands.", "r²SCAN+rVV10": {"program": "VASP, shifted towards our DFT code", "charge": 0, "energy_eV": 0.21}, "HSE06": {"program": "our DFT code", "charge": 0, "energy_eV": 0.16, "by_charge_with_fermi_level_at_valence_band_top_eV": {"0": 0.16}}, "rev-vdW-DF2": {"program": "VASP, shifted towards our DFT code", "charge": 0, "energy_eV": 0.19}, "agreement": {"on_the_sign": "they agree", "spread_eV": 0.05, "spread_as_percent_of_the_mean_size": 27}}, "explaining_quantities": {"about": "These are for the first supercell, and the charges that came out stable, except those whose energy is only an estimate. Each functional relaxes from the last one's structure, and stops once it's predicted to gain under 8 meV more (16 in r²SCAN, after its first step), so distances may be a few hundredths of an Å off its own minimum, or still the last one's. One k-point can split bonds that should be equal, by as much as 6% for a soft centre in a narrow gap, and so a splitting of that size doesn't show a real distortion. A guest's move off its site may be false too. Orbitals are Kohn–Sham ones at the supercell's one k-point, which misses the band edges, and count from that functional's own valence-band top with no correction for the cell's charge, so they aren't transition levels. The nearest atoms needn't all be bonded.", "host_band_edges_on_r²SCAN+rVV10's_structure_with_the_mean_potentials_aligned": {"r²SCAN+rVV10": {"valence_band_top_eV": 0.0, "conduction_band_bottom_eV": 1.03}, "HSE06": {"valence_band_top_eV": -0.29, "conduction_band_bottom_eV": 1.14}}, "host_static_permittivity_in_r²SCAN_principal_values": [5.9, 14.9, 14.9], "r²SCAN+rVV10": {"moments_and_shares": "within VASP's atomic spheres", "nearest_atoms_of_the_replaced_atom_Å": {"S": [2.4, 2.4, 2.4, 2.4, 2.4, 2.4]}, "by_charge": {"0": {"no_atom_moved_in_this_functional": true, "nearest_atoms_Å": {"S": [2.4, 2.4, 2.4, 2.41, 2.41, 2.41]}, "guest_off_its_site_Å": 0.0, "largest_move_of_a_host_atom_Å": 0.01, "the_cell's_moment_μB": 0, "highest_filled_orbital": {"eV": -0.52, "percent_on_the_guest": 4}, "lowest_empty_orbital": {"eV": 1.16, "percent_on_the_guest": 1}}}}, "HSE06": {"moments_and_shares": "Hirshfeld's and Voronoi's, in our DFT code", "nearest_atoms_of_the_replaced_atom_Å": {"S": [2.39, 2.39, 2.39, 2.39, 2.39, 2.39]}, "by_charge": {"0": {"no_atom_moved_in_this_functional": true, "nearest_atoms_Å": {"S": [2.39, 2.39, 2.39, 2.39, 2.39, 2.4]}, "guest_off_its_site_Å": 0.0, "largest_move_of_a_host_atom_Å": 0.01, "the_cell's_moment_μB": 0, "highest_filled_orbital": {"eV": -0.59, "percent_on_the_guest": 3}, "lowest_empty_orbital": {"eV": 1.54, "percent_on_the_guest": 2}}}}, "DD-RSH-CAM": {"moments_and_shares": "Hirshfeld's and Voronoi's, in our DFT code", "nearest_atoms_of_the_replaced_atom_Å": {"S": [2.39, 2.39, 2.39, 2.39, 2.39, 2.39]}, "by_charge": {"0": {"no_atom_moved_in_this_functional": true, "nearest_atoms_Å": {"S": [2.39, 2.39, 2.39, 2.39, 2.39, 2.4]}, "guest_off_its_site_Å": 0.0, "largest_move_of_a_host_atom_Å": 0.01, "the_cell's_moment_μB": 0, "highest_filled_orbital": {"eV": -0.57, "percent_on_the_guest": 3}, "lowest_empty_orbital": {"eV": 1.55, "percent_on_the_guest": 2}}}}}, "structure": {"host": {"relaxed_in": "r²SCAN+rVV10", "relaxed_by": "our DFT code", "cell": {"a": 3.175, "c": 18.585}, "sites": [["Mo", "3a", 0, 0, 0], ["S", "3a", 0, 0, 0.2497], ["S", "3a", 0, 0, 0.417]], "starting_structure": "a measured one from the Crystallography Open Database"}, "defect_in_r²SCAN+rVV10": {"supercell_vectors_Å": [[6.351, -3.667, -6.195], [0.0, 7.333, -6.195], [6.351, 3.667, 6.195]], "the_16_nearest_atoms_from_the_guest_by_charge_Å": {"0": [["S", 1.58, -0.91, -1.55], ["S", -1.59, -0.91, -1.55], ["S", -1.59, -0.92, 1.56], ["S", 1.59, -0.92, 1.56], ["S", 0.0, 1.83, 1.56], ["S", 0.0, 1.84, -1.56], ["Mo", 3.18, 0.0, 0.0], ["Mo", 1.59, -2.75, 0.0], ["Mo", 1.59, 2.75, 0.0], ["Mo", -3.18, 0.0, 0.0], ["Mo", -1.59, -2.75, 0.0], ["Mo", -1.59, 2.75, 0.0], ["S", 0.0, -3.67, -1.55], ["S", 0.0, -3.67, 1.56], ["S", 3.18, 1.84, -1.55], ["S", 3.18, 1.84, 1.56]]}}}, "notes": {"on all the methods": ["Charges from +2 to 0 were calculated, in a supercell of 48 atoms whose images lie 9.6 Å apart. There, at one mean-value k-point, away from Γ, VASP relaxed 16 defect structures with PBEsol, and then, with r²SCAN+rVV10, the best at each charge that the defect held. A relaxation stops, often at its first step in the second functional, once it is predicted to gain under 4 meV more in the first or 8 meV in the second (16 after its first step), and that gain is counted. One that runs out of steps may have up to 50 meV left. The size correction (after Kumagai and Oba) uses a static permittivity of 5.9 to 14.9 by axis. That correction takes the crystal as uniform, and served for the search's comparisons of sites, structures and spins in PBEsol and r²SCAN+rVV10, and for relaxation energies. For the formation energies and levels it was then replaced, in each functional and supercell, by a like correction for a Gaussian charge in a stack of dielectric slabs, one for each layer, with 0.7 Å of vacuum between them and the same overall permittivities. That includes a dipole across the nearest gap between layers, whose size was matched to the far atoms' potentials. None of the tests against measurements used the slabs. Of the structures in PBEsol, 4 began from random distortions, at a charge of 0. Where PBEsol left other forms near the best there, the lowest few were relaxed in r²SCAN+rVV10 too. That stage found no clearly lower state that is counted.", "Only the nearest neighbours are listed, so longer bonds may be left out.", "Every value leaves out spin–orbit coupling, which in r²SCAN+rVV10 narrows the host's gap by 0.03 eV (3%). It is strong in the 5d shell of W, so any level or spin that involves that shell is less sure.", "The host was relaxed with its symmetry kept. On a coarser k-mesh that both codes took, VASP's gap with the supercell's PAW files differs from our DFT code's in HSE06 by +0.014 eV (+1.0%), and in DD-RSH-CAM by +0.005 eV (+0.4%).", "DD-RSH-CAM's share of exact exchange comes from the electronic permittivity in r²SCAN, and wasn't made self-consistent. Fitted to the screening in the random-phase approximation on r²SCAN's bands, its inverse range is 1.39 Å⁻¹.", "The search can still miss a lower structure. In 91 settled defects of a random sample, twelve further random starting structures at each charge that they held lowered the least energy at some Fermi level by over 0.1 eV in 11, in r²SCAN's first supercell. The median of those falls was 0.4 eV (17% of the gap), and the largest 1.9 eV. Counting unstable charges too, 27 of 424 states fell by over 0.1 eV. This record's values include no such further random structures.", "To scale any error here, 0.1 eV is 7% of this crystal's gap in HSE06. The tests and other runs of ours that the methods' notes cite mostly used earlier builds of the programs."], "on r²SCAN+rVV10": ["Aligned by the mean electrostatic potential, HSE06's valence-band top lies 0.29 eV below r²SCAN+rVV10's, and its conduction-band bottom 0.11 eV above r²SCAN+rVV10's, whose gap is 1.03 eV with the supercell's settings. Unless it is said below, a deep level stays put while those edges move, so its depth changes by that edge's shift.", "With r²SCAN+rVV10, VASP also relaxed the states that are stable or nearly so in a larger supercell, of 96 atoms whose images lie 12.7 Å apart, and corrected them likewise. That changed their energies by 0.00 eV at 0. In that cell they and the perfect crystal were last relaxed with four k-points in place of one, which by itself changed their energies by up to 0.01 eV. The results include those changes, while the structures are the first cell's. Any other charge takes the change of the nearest one that was repeated. Counting from the valence-band top, the first cell alone gave no level in the gap.", "The defect is neutral at every Fermi level, with no level in the gap.", "At a charge of 0, it has 6 S at 2.40 Å, where Mo had 6 S at 2.40 Å.", "Each layer's mean position in its plane was held, since in a supercell one defect can make whole layers slide, as it couldn't in a large crystal. Where W has a partly filled d or f shell, its levels are less sure, since r²SCAN misplaces such a shell. No run was made at a negative charge, since the search stops where PBEsol shows no level of the defect's own for more electrons, so such a state isn't ruled out.", "The chemical potentials rest on energies at 0 K in r²SCAN+rVV10, by our DFT code, of the elements, the host and any competing phases, each relaxed within its symmetry and searched for lower magnetic states in small cells. Those phases were picked from lists of known and predicted crystals by earlier calculations and learned potentials' estimates, so one may have been missed. Unmeasured cells that seem to be only the host with a little of the guest weren't counted.", "The formation energy depends only on the difference between the two chemical potentials, and other pairs may give the same.", "The potentials depend on a compound of which our lists have no measured structure. If it isn't really so stable, the defect would usually cost less."], "on HSE06": ["Our DFT code then relaxed the perfect cell and one of the defect's structures in HSE06, on the same lattice but without dispersion forces. The perfect cell's atoms moved by up to 0.02 Å, which gained 0.12 eV, and the defect's structures were given the same moves beforehand. The valence-band top and the gap of 1.30 eV are HSE06's by our DFT code for the crystal's own cell, whose atoms were relaxed likewise, but on a k-mesh and with its symmetry kept. That narrowed the gap by 0.13 eV.", "At each structure's end our DFT code searched for a lower electronic state, with the net spin free. The atoms were held in that search, so it can miss a state that is lower only once they have moved. For the states that count it found none more than 0.03 eV lower.", "With r²SCAN+rVV10, VASP also relaxed the states that are stable or nearly so in a larger supercell, of 96 atoms whose images lie 12.7 Å apart, and corrected them likewise. That changed their energies by 0.00 eV at 0. In that cell they and the perfect crystal were last relaxed with four k-points in place of one, which by itself changed their energies by up to 0.01 eV. HSE06 wasn't run in that cell, and its energies at those charges are given the same changes. Any other charge takes the change of the nearest one that was repeated.", "The defect is neutral at every Fermi level, with no level found in the gap. No positive state was found to be stable in the gap. No negative state was found to be stable in the gap.", "Counting from the valence-band top, the study from r²SCAN+rVV10's energies, in HSE06's gap of 1.43 eV on r²SCAN's structure, has no level in the gap.", "At a charge of 0, it has 6 S at 2.39 Å, where Mo had 6 S at 2.39 Å.", "The defect's own relaxation in HSE06 gained 0.00 eV at 0.", "Each layer's mean position in its plane was held, since in a supercell one defect can make whole layers slide, as it couldn't in a large crystal. Where W has a partly filled d or f shell, its levels are less sure, since its starting structures and spins come from semilocal functionals, and a hybrid too can misplace such a shell. No run was made at a negative charge, since the search stops where PBEsol shows no level of the defect's own for more electrons, so such a state isn't ruled out."], "on DD-RSH-CAM": ["Our DFT code then relaxed the perfect cell and one of the defect's structures in DD-RSH-CAM, on the same lattice but without dispersion forces. The perfect cell's atoms moved by up to 0.02 Å, which gained 0.13 eV, and the defect's structures were given the same moves beforehand. The valence-band top and the gap of 1.32 eV are DD-RSH-CAM's by our DFT code for the crystal's own cell, whose atoms were relaxed likewise, but on a k-mesh and with its symmetry kept. That narrowed the gap by 0.13 eV. DD-RSH-CAM's share of exact exchange falls from 100% at short range to 8% at long range, which is the inverse of the crystal's electronic permittivity, and is half way between at 0.3 Å. Where a band edge is made of d levels whose shell isn't full, DD-RSH-CAM's gap can be far too wide: by 1 to 3 eV in the monoxides from MnO to NiO (Liu et al., 2020, J. Phys.: Condens. Matter 32, 015502). In our tests it is 0.7 eV too wide in TiO₂, whose shell is empty, and in LiCoO₂, whose cobalt has no moment, it is 6.5 eV where HSE06 gives 4.2.", "At each structure's end our DFT code searched for a lower electronic state, with the net spin free. The atoms were held in that search, so it can miss a state that is lower only once they have moved. For the states that count it found none more than 0.03 eV lower.", "With r²SCAN+rVV10, VASP also relaxed the states that are stable or nearly so in a larger supercell, of 96 atoms whose images lie 12.7 Å apart, and corrected them likewise. That changed their energies by 0.00 eV at 0. In that cell they and the perfect crystal were last relaxed with four k-points in place of one, which by itself changed their energies by up to 0.01 eV. DD-RSH-CAM wasn't run in that cell, and its energies at those charges are given the same changes. Any other charge takes the change of the nearest one that was repeated.", "The defect is neutral at every Fermi level, with no level found in the gap. No positive state was found to be stable in the gap. No negative state was found to be stable in the gap.", "Counting from the valence-band top, the study from r²SCAN+rVV10's energies, in HSE06's gap of 1.4 eV, has no level in the gap.", "At a charge of 0, it has 6 S at 2.39 Å, where Mo had 6 S at 2.39 Å.", "The defect's own relaxation in DD-RSH-CAM gained 0.00 eV at 0.", "Each layer's mean position in its plane was held, since in a supercell one defect can make whole layers slide, as it couldn't in a large crystal. Where W has a partly filled d or f shell, its levels are less sure, since its starting structures and spins come from semilocal functionals, and a hybrid too can misplace such a shell. No run was made at a negative charge, since the search stops where PBEsol shows no level of the defect's own for more electrons, so such a state isn't ruled out."]}, "run_times": ["HSE06 single point, with a search for lower states, in our DFT code (48 atoms): 13 s on one H100.", "HSE06 relaxation, with a search for lower states, in our DFT code (48 atoms): 10 s on one H200.", "HSE06 band edges of the host in our DFT code, 2 runs (3 atoms): 6 to 12 s each on 16 vCPUs (AMD EPYC).", "HSE06 relaxation of the host's own cell in our DFT code (3 atoms): 12 s on 8 vCPUs (AMD EPYC).", "HSE06 relaxation, with a search for lower states, in our DFT code (48 atoms): 193 s on 8 vCPUs (Intel Xeon).", "DD-RSH-CAM single point, with a search for lower states, in our DFT code (48 atoms): 26 s on one H200.", "DD-RSH-CAM relaxation, with a search for lower states, in our DFT code (48 atoms): 13 s on one H200.", "DD-RSH-CAM band edges of the host in our DFT code, 2 runs (3 atoms): 7 to 18 s each on 16 vCPUs (AMD EPYC).", "DD-RSH-CAM relaxation of the host's own cell in our DFT code (3 atoms): 15 s on 8 vCPUs (Intel Xeon).", "DD-RSH-CAM relaxation, with a search for lower states, in our DFT code (48 atoms): 501 s on 8 vCPUs (Intel Xeon).", "HSE06 single point of a reference in our DFT code, 2 runs (1 atoms): 11 to 14 s each on 8 vCPUs (AMD EPYC).", "r²SCAN+rVV10 single point, with a search for lower states, in our DFT code, 2 runs (48 atoms): 50 to 67 s each on 8 vCPUs (AMD EPYC).", "r²SCAN+rVV10 single point of a reference in our DFT code, 2 runs (1 atoms): 3 to 4 s each on 8 vCPUs (AMD EPYC)."]}